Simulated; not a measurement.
{"formula": "LaNi3Cu", "space_group": "Imma", "property": "electric field gradients and quadrupole couplings", "method": {"name": "r²SCAN", "program": "our DFT code", "known_error": "In our tests on 74 crystals, none a known magnet or with a U, 83 quadrupole couplings lay typically 10% from the measured ones, but small ones can be far off, and in four salts with nearly degenerate d orbitals Fe's Mössbauer splittings were mostly 1.6 to 3 times too large."}, "notes": ["The gradients are for atoms at rest. Vzz is the tensor's principal value of largest size. A coupling is the size of eQVzz/h, for the isotope's tabulated quadrupole moment Q (Stone, IAEA, INDC(NDS)-0833, 2021). A site's number counts its element's sites in the structure's order.", "The gradients are those of the magnetic state, whose order, uneven filling of the orbitals or slight distortion can give a site a gradient or an asymmetry that the structure's symmetry forbids. Where it makes a site's atoms differ, the largest is given. An NQR line leaves out the hyperfine field of that order, which would split it."], "caution": "Some of these results are doubtful; see the notes after them.", "structure": {"cell": {"a": 4.747, "b": 8.208, "c": 8.25}, "sites": [["La", "4e", 0, 0.25, 0.452], ["Ni", "4e", 0, 0.25, 0.8211], ["Ni", "8g", 0.25, 0.5128, 0.25], ["Cu", "4a", 0, 0, 0]], "relaxed_in": "r²SCAN", "starting_structure": "a calculated one from the Alexandria database"}, "values": {"sites": {"La": {"Vzz_1e21_V_per_m2": -1.11, "asymmetry": 0.18, "isotope": "139La", "quadrupole_coupling_size_MHz": 5.51, "highest_NQR_line_MHz": 1.18}, "Ni1": {"Vzz_1e21_V_per_m2": -0.38, "asymmetry": 1.0, "isotope": "61Ni", "quadrupole_coupling_size_MHz": 1.48, "highest_NQR_line_MHz": 0.857}, "Ni2": {"Vzz_1e21_V_per_m2": -3.69, "asymmetry": 0.27, "isotope": "61Ni", "quadrupole_coupling_size_MHz": 14.5, "highest_NQR_line_MHz": 7.32}, "Cu": {"Vzz_1e21_V_per_m2": -6.57, "asymmetry": 0.28, "Vzz_axis": "at 32° to its shortest bond (to Ni)", "isotope": "63Cu", "quadrupole_coupling_size_MHz": 34.9, "highest_NQR_line_MHz": 17.7}}}, "ground_state": {"method": "r²SCAN", "program": "our DFT code", "energy_above_hull_meV_per_atom": 65, "magnetic_order": "ferromagnetic", "kind_of_order_is_decided_in_this_method": false}, "notes_on_the_results": {"notes": ["By Löwdin's projections, Cu's d orbitals hold 9.71 electrons, and dxy + dx²−y² − (dxz + dyz)/2 − dz² is +0.04, with z along the axis of Vzz. These counts move charge from anions to cations, so they compare only between sites with like neighbours, and to about 0.03 electron. A positive imbalance makes Vzz more positive, but uneven p orbitals, which aren't counted, often outweigh it.", "The gradient at Ni1 and Ni2 is less sure than the known error says. In our repeats of gradients over 0.3 × 10²¹ V/m² that passed our other checks, our DFT code's and VASP's sizes differed by over a quarter at 17 of 48 sites of Ni and 12 of 44 of Ir, against 4% of all others.", "At La, Ni1 and Ni2, a coarser mesh of k-points may change the gradient by up to a quarter, or by 0.04 × 10²¹ V/m² where it is small.", "Where the asymmetry is near 1, Vzz's sign and axis say little.", "The remaining notes are on the crystal's structure and ground state.", "The magnetic order is undecided, since the lowest states are too close to rank with confidence. DFT often gives a metal weak moments that the real one lacks, so this one's may not be real."]}, "run_times": {"this_property": ["Our DFT code, r²SCAN single point with electric field gradients, 2 runs (10 atoms, spin-polarised): 3.3 min (1,215 k-points) and 6.0 min (2,560 k-points) on 16 vCPUs (Intel Xeon).", "Our DFT code, r²SCAN single point (10 atoms, 540 k-points, spin-polarised): 63 s on 16 vCPUs (AMD EPYC).", "Together these used 2.8 vCPU-hours."]}}